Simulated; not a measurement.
{"formula": "Ba3Sn2", "space_group": "P4_32_12", "property": "elastic stiffness", "method": {"name": "r²SCAN, from the stresses under strains of about 1% with the atoms relaxed, at 0 K", "program": "dft", "known_error": "In our tests of r²SCAN on semiconductors and insulators without moments, the bulk modulus was typically 6% from the measured one (167 crystals), and the shear modulus 4%, mostly too high (57)."}, "notes": ["The constants are the independent ones, in Voigt's notation, with x along a and y in the plane of a and b.", "The first three moduli are a polycrystal's, as Hill's means of Reuss's and Voigt's bounds, and they give the sound speeds and the Debye temperature. The hydrostatic bulk modulus is a single crystal's, in the limit of zero pressure. The minimum conductivity is Cahill's estimate of what vibrations alone would carry in the same solid fully disordered, at high temperature, and isn't the crystal's.", "An elastically stable crystal can still have unstable vibrations.", "The values leave out spin–orbit coupling."], "values": {"bulk_modulus_GPa": 27.8, "shear_modulus_GPa": 16.1, "young_modulus_GPa": 40.5, "poisson_ratio": 0.26, "elastically_stable": true, "elastic_constants_GPa": {"C11": 48.5, "C12": 14.5, "C13": 17.5, "C33": 55.2, "C44": 19.9, "C66": 9.6}, "density_g_per_cm3": 5.36, "hydrostatic_bulk_modulus_GPa": 27.8, "bulk_modulus_bounds_GPa": [27.8, 27.9], "shear_modulus_bounds_GPa": [15.5, 16.7], "universal_anisotropy_index": 0.4, "bulk_over_shear_modulus": 1.73, "young_moduli_along_x_y_z_GPa": [41.1, 41.1, 45.5], "linear_compressibilities_along_x_y_z_per_TPa": [13.2, 13.2, 9.77], "longitudinal_sound_speed_km_per_s": 3.03, "transverse_sound_speed_km_per_s": 1.73, "mean_sound_speed_km_per_s": 1.93, "debye_temperature_K": 167, "minimum_lattice_thermal_conductivity_W_per_m_K": 0.31}, "structure": {"cell": {"a": 6.68, "c": 18.021}, "sites": [["Ba", "4a", 0.1765, 0.1765, 0], ["Ba", "8b", 0.0834, 0.3411, 0.386], ["Sn", "8b", 0.0851, 0.1723, 0.7974]], "relaxed_in": "r²SCAN", "starting_structure": "a calculated one from the Materials Project"}, "ground_state": {"method": "r²SCAN", "program": "dft", "energy_above_hull_meV_per_atom": 0, "magnetic_order": "none"}, "notes_on_the_results": {"notes": ["The remaining notes are on the crystal's structure and ground state.", "At its size, the gap in r²SCAN is typically 20 to 40% too narrow, by our tests, and can be under half the real one."]}, "run_times": {"this_property": ["r²SCAN relaxation in a fixed cell for the elastic constants, 3 runs (20 atoms, 72 k-points): from 55 s (3 steps) to 95 s (4 steps) on 16 vCPUs (AMD EPYC), summing to 3.7 min.", "r²SCAN relaxation in a fixed cell for the elastic constants, 2 runs (20 atoms, 72 k-points): 4 s (1 step) and 5 s (4 steps) on one H100 GPU.", "Together these used 59 vCPU-minutes and 9 s of an H100."]}}